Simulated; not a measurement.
{"formula": "Ra3Hf2O7", "space_group": "I4/mmm", "property": "spin–orbit splittings at the band edges", "method": {"name": "r²SCAN with spin–orbit coupling", "program": "dft", "known_error": "In our tests on 11 semiconductors with no atom heavier than tellurium, r²SCAN's split-off energies were typically 5% under the measured ones (in Carrier and Wei, arXiv:cond-mat/0403409), while its gaps are usually too narrow, and its spin splittings have had only one test against measurement (Sakano et al., arXiv:1205.3005)."}, "notes": ["The bands, and so the gap, were made self-consistent with spin–orbit coupling, with no atom moved.", "The crystal has an inversion, which with time reversal keeps every level twofold, so no band's spins are split.", "Coordinates of k are in the reciprocal axes of the conventional cell.", "The remaining notes are on the crystal's structure and ground state.", "Nearly all the compounds of Ra from which the hull is built are copies of like elements' compounds, so a missing competing phase is likelier than usual.", "The gap in r²SCAN is typically 20 to 30% too narrow, by our tests."], "structure": {"cell": {"a": 4.215, "c": 22.389}, "sites": [["Ra", "2a", 0, 0, 0], ["Ra", "4e", 0, 0, 0.1856], ["Hf", "4e", 0, 0, 0.4046], ["O", "2b", 0, 0, 0.5], ["O", "4e", 0, 0, 0.312], ["O", "8g", 0, 0.5, 0.095]], "relaxed_in": "r²SCAN", "starting_structure": "a guess, made by putting other elements into another crystal's structure, with its cell estimated from like compounds, by learned potentials and a fit to DFT's volumes"}, "values": {"r²SCAN_gap_without_the_coupling_eV": 4.14, "r²SCAN_gap_with_the_coupling_eV": 4.07, "valence_top_at": "zone-boundary point k = (0, 0, 1)", "conduction_bottom_at": "Γ", "valence_spin_splitting_meV": 0, "valence_spin_splitting_coefficient_α_eV_Å": 0, "conduction_split_off_energy_eV": 0.12, "conduction_spin_splitting_meV": 0, "conduction_spin_splitting_coefficient_α_eV_Å": 0}, "ground_state": {"method": "r²SCAN", "program": "dft", "energy_above_hull_meV_per_atom": 0, "magnetic_order": "none"}, "notes_on_the_results": {"notes": ["Without the coupling, the conduction edge at Γ has three levels within 150 meV. With it, the second pair of levels there lies 146 meV higher than the first, and the third 211 meV higher. That fits one threefold level which the crystal field has split, with a split-off energy of 122 meV, though the levels' orbitals weren't examined.", "Without the coupling, the valence edge isn't a threefold level that lies clear of the other bands, so it gets no split-off energy."]}, "run_times": {"this_property": ["r²SCAN+SOC single point with band energies (12 atoms, 49 k-points, with a search for the band edges over many further k-points): 2.2 min on 16 vCPUs (Intel Xeon)."]}}